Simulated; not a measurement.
{"formula": "Mg2CoRh5B2", "space_group": "P4/mbm", "property": "surface energy and work function", "of": {"face": "(1 0 0)", "terminations": ["Mg, with Rh at 0.36 Å beneath it as cut", "B, with Rh at 0.51 Å beneath it as cut"]}, "method": {"name": "r²SCAN on a slab", "program": "dft", "known_error": "In our r²SCAN tests on four faces of Fe and Ni, work functions were 0.25 to 1.0 eV too low, and Fe's mean surface energy matched measurement; other magnets' are untested."}, "notes": ["The slab was started in the crystal's magnetic order, and no other was tried at the face.", "The surface stress is rough: in our test on one face of a metal, it went from 0.8 to 1.9 N/m with the mesh and the thickness.", "The moments are sizes, for each element's outermost atoms, however deep those lie. Each is within a sphere whose radius is about 0.4 of its atom's shortest bond, so a change in that bond at the face changes the value by that alone.", "The cut breaks 22.2 Mg–Rh (2.74 to 2.90 Å), 14.8 Rh–Rh (2.73 to 2.98 Å), 11.1 Mg–B (2.60 to 2.86 Å), 7.4 Co–Rh (2.56 Å) and 7.4 Rh–B (2.13 Å) bonds per nm², for the two new faces together.", "The slab's two sides differ, so its energy and stress are their means, and any pair of numbers is in the order of the terminations.", "The slab is bare and stoichiometric. A learned potential (PET-OMat) chose its cut and starting positions, from which r²SCAN relaxed it, with its middle held. A reconstruction may have been missed, and no other thickness was tried.", "The remaining notes are on the crystal's structure and ground state.", "r²SCAN can give a metal moments that are too large, or that the real one lacks, and can choose the wrong order."], "values": {"mean_surface_energy_J_per_m2": 2.15, "work_function_eV": [4.18, 5.12], "mean_tensile_surface_stress_averaged_over_directions_N_per_m": 0.8, "outer_atoms_move_out_from_slab_middle_A": [{"Mg": -0.2}, {"B": -0.46}], "moment_within_spheres_of_topmost_atoms_μB": [{"Co": 2.34}, {"Co": 2.23}], "their_moment_within_spheres_in_the_crystal_μB": [{"Co": 2.32}, {"Co": 2.32}]}, "structure": {"cell": {"a": 9.312, "c": 2.901}, "sites": [["Mg", "4g", 0.1761, 0.6761, 0], ["Co", "2a", 0, 0, 0], ["Rh", "2c", 0, 0.5, 0.5], ["Rh", "8j", 0.0712, 0.2151, 0.5], ["B", "4g", 0.3734, 0.8734, 0]], "relaxed_in": "r²SCAN", "starting_structure": "a calculated one from the Materials Cloud three-dimensional crystals database, as copied in the data set Massive Atomic Diversity", "slab": {"atoms": 40, "thickness_A": 18.6, "surface_cell": {"a": 2.9, "b": 9.31, "gamma": 90.0}}}, "ground_state": {"method": "r²SCAN", "program": "dft", "energy_above_hull_meV_per_atom": 0, "magnetic_order": "ferromagnetic"}, "notes_on_the_results": {"notes": ["Another cut of this face gives 2.22 J/m²."]}, "run_times": {"this_property": ["The learned potential PET-OMat, first guess at the structure, which DFT may not use (20 atoms): 11 s on 4 vCPUs (AMD EPYC).", "The learned potential PET-OMat, screening and relaxations of candidate slabs, 4 runs: from 48 s (at most 109 atoms, 2 faces) to 2.5 min (at most 96 atoms, 7 faces) on 16 vCPUs, summing to 5.7 min.", "r²SCAN relaxation in a fixed cell, 6 runs (spin-polarised, cell with vacuum): from 1.9 min (40 atoms, 39 k-points, 5 steps) to 6.5 min (60 atoms, 26 k-points, 5 steps) on 16 vCPUs (AMD EPYC), summing to 23 min.", "r²SCAN single point, 9 runs (spin-polarised): from 61 s (20 atoms, 950 k-points) to 5.9 min (60 atoms, 57 k-points, cell with vacuum) on 16 vCPUs (AMD EPYC), summing to 29 min.", "Together these used 15 vCPU-hours.", "These runs were for 6 cuts of its faces together."]}}